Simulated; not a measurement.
{"formula": "Na2ZnRh2O6", "space_group": "C2/m", "property": "Bader charges", "method": {"name": "r²SCAN, with Bader's analysis of the density", "program": "our DFT code", "known_error": "In our tests on over 100 crystals, our DFT code's and VASP's mean charges of an element differed by 0.01 e in the median, and by about 0.3 e at most, in perchlorates, where our DFT code's match a calculation with all the electrons."}, "notes": ["Sites are numbered by element in the order of the structure's list, and are given only where an element's atoms differ by 0.05 e or more.", "A Bader charge is not an oxidation state: in a salt it's usually smaller, and in an alloy it also counts how the atoms share the space.", "Our own script averages the atoms' charges, and gives any maximum of the density on a bond between two like atoms of a non-metal or metalloid to those atoms.", "The remaining notes are on the crystal's structure and ground state.", "r²SCAN can choose the wrong magnetic order, or give one to a crystal that really has none."], "caution": "The crystal's structure or ground state is in some doubt; see the notes after the results.", "values": {"mean_charges_e": {"Na": 0.88, "Zn": 1.35, "Rh": 1.58, "O": -1.04}, "charges_of_unlike_sites_e": {"O1": -1.09, "O2": -1.02}, "mean_basin_volumes_Å3": {"Na": 8.1, "Zn": 8.9, "Rh": 11.4, "O": 13.5}}, "structure": {"cell": {"a": 5.284, "b": 9.147, "c": 5.621, "beta": 107.31}, "sites": [["Na", "4g", 0, 0.162, 0], ["Zn", "2c", 0, 0, 0.5], ["Rh", "4h", 0, 0.3322, 0.5], ["O", "4i", 0.267, 0, 0.3152], ["O", "8j", 0.232, 0.181, 0.6967]], "relaxed_in": "r²SCAN", "starting_structure": "a calculated one from the Alexandria database"}, "ground_state": {"method": "r²SCAN", "program": "our DFT code", "energy_above_hull_meV_per_atom": 39, "magnetic_order": "ferromagnetic", "kind_of_order_is_decided_in_this_method": false}, "notes_on_the_results": {"notes": ["The remaining notes are on the crystal's structure and ground state.", "The magnetic order is undecided, since the lowest states are too close to rank with confidence.", "The gap depends on the order: in r²SCAN and on the same k-points, another state, with opposed spins and no net moment, has a gap that is 0.10 eV wider.", "Without a U, the gap in r²SCAN of a compound with moments on an open d shell can be several times too narrow.", "The ground state leaves out spin–orbit coupling, which is strong on Rh, and can change or remove the moments, and with them the order and any gap."]}, "run_times": {"this_property": ["Our DFT code, r²SCAN single point with Bader charges (11 atoms, 288 k-points, spin-polarised): 26 s on 16 vCPUs (Intel Xeon)."]}}